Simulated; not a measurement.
{"formula": "CaMnNiAs2", "space_group": "I-4m2", "property": "orbital make-up of the electronic states", "method": {"name": "r²SCAN, with Löwdin's projections of the states", "program": "our DFT code", "known_error": "In our tests on 61 crystals, our DFT code and VASP agreed within 0.05 eV on a centre and 1 point on a share nine times in ten, but another choice of orbitals often changes a share by 10 to 60% of itself, and typically moves a centre by 0.1 eV, or by 0.3 for an early metal's d and 0.7 for a metal's p."}, "notes": ["Our DFT code projects the states on free atoms' orbitals, made orthogonal by Löwdin's method, and our own script averages over energy, so counts and shares are approximate.", "A shell's centre is the mean energy of the middle 80% of its filled states, over all its element's atoms, and its marks are the means around their 10% and 90% points. Its count includes its share of the bonds, so a formally empty shell has one too.", "Energies are from the Fermi level, and states are counted down to −12 eV, or −17 for As 4s and As 4p. A shell may have gaps between its marks, so its centre is a mean and needn't be a level. Weight in a distant band can pull a mark far out, and the centre too.", "Densities of states are of both spins, and are converged to about 5%, except beside narrow peaks and in dips. Those at the Fermi level are averaged over about 0.1 eV, so beside a steep edge they take in its tail.", "The rest of the states lies in shells that aren't named, such as most elements' outer s, or in no orbital, as between the atoms. Most metals' empty p shells aren't projected on, so their neighbours' counts and shares take in part of that weight.", "The empty d shell of Ca is projected on for the shares, and not for the counts.", "The d shell of Ca is wide enough to take in part of the neighbours' states, so its weight at the Fermi level can be too high.", "The remaining notes are on the crystal's structure and ground state.", "r²SCAN can give a metal moments that are too large, or that the real one lacks, and can choose the wrong order."], "caution": "The crystal's structure or ground state is in some doubt; see the notes after the results.", "structure": {"cell": {"a": 3.98, "c": 11.41}, "sites": [["Ca", "2a", 0, 0, 0], ["Mn", "2c", 0, 0.5, 0.25], ["Ni", "2d", 0, 0.5, 0.75], ["As", "4e", 0, 0, 0.3711]], "relaxed_in": "r²SCAN", "starting_structure": "a calculated one from the Alexandria database"}, "values": {"filled_shells": {"Mn 3d": {"electrons_per_atom": 5.7, "centre_eV": -3.05, "lower_mark_eV": -4.8, "upper_mark_eV": -0.9}, "Ni 3d": {"electrons_per_atom": 8.9, "centre_eV": -1.75, "lower_mark_eV": -3.5, "upper_mark_eV": -0.5}, "As 4s": {"electrons_per_atom": 1.7, "centre_eV": -11.63, "lower_mark_eV": -12.5, "upper_mark_eV": -7.1}, "As 4p": {"electrons_per_atom": 4.2, "centre_eV": -3.75, "lower_mark_eV": -5.6, "upper_mark_eV": -0.9}}, "states_at_the_fermi_level_per_eV_per_atom": 0.53, "mean_states_per_eV_per_atom_in_ranges_from_the_fermi_level": {"−1.5 to 0 eV": 0.83, "−0.3 to 0 eV": 0.75, "0 to 0.3 eV": 0.34, "0 to 1.5 eV": 0.46}, "shares_at_the_fermi_level_percent": {"Ni 3d": 35, "As 4p": 31, "Mn 3d": 18, "Ca 3d": 8, "As 4s": 2, "the rest": 5}, "states_at_the_fermi_level_per_eV_per_atom_of_its_element": {"Ca 3d": 0.22, "Mn 3d": 0.48, "Ni 3d": 0.92, "As 4s": 0.03, "As 4p": 0.41}}, "ground_state": {"method": "r²SCAN", "program": "our DFT code", "energy_above_hull_meV_per_atom": 100, "magnetic_order": "ferromagnetic", "kind_of_order_is_decided_in_this_method": false}, "notes_on_the_results": {"notes": ["Within 1.5 eV of the Fermi level the density of states, per eV and atom and averaged over about 0.1 eV, is highest (1.61) at the lower end of that range. Within 1.5 eV of the Fermi level it is lowest (0.27) at +0.50 eV.", "The remaining notes are on the crystal's structure and ground state.", "The magnetic order is undecided, since the lowest states are too close to rank with confidence."]}, "run_times": {"this_property": ["Our DFT code, r²SCAN single point with density of states, 2 runs (5 atoms, 10×10×10 k-mesh, 18×18×18 k-mesh for the density of states, spin-polarised): 53 to 56 s each on 16 vCPUs (AMD EPYC).", "Of these, the runs added for the analysis of the shells (methods run: r²SCAN) used 15 vCPU-minutes.", "Of these, the runs added for the analysis of the Fermi level (methods run: r²SCAN) used 14 vCPU-minutes.", "A calculation may also rest on runs that weren't added for it."]}}